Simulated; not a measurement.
{"formula": "Cu2Ti3Sb(PO4)6", "space_group": "R3", "property": "orbital make-up of the electronic states", "method": {"name": "r²SCAN+U (U = 3 eV on Cu and 1.4 eV on Ti), with Löwdin's projections of the states", "program": "our DFT code", "known_error": "In our tests on eleven compounds of Cr to Ni, VASP's U, which acts on other orbitals than our DFT code's, gave the d states 1 to 9 points more of the valence edge, in one made the lowest empty state another band's, and moved the d states' centre up by up to 0.4 eV and the anion's p down by up to 0.6 in the five where those were compared, while another choice of orbitals often changes a share by 10 to 60% of itself."}, "notes": ["Our DFT code projects the states on free atoms' orbitals, made orthogonal by Löwdin's method, and our own script averages over energy, so counts and shares are approximate.", "A shell's centre is the mean energy of the middle 80% of its filled states, over all its element's atoms, and its marks are the means around their 10% and 90% points. Its count includes its share of the bonds, so a formally empty shell has one too.", "Energies are from the valence-band top, and states are counted down to −12 eV, or −17 for Sb 5s. A shell may have gaps between its marks, so its centre is a mean and needn't be a level. Weight in a distant band can pull a mark far out, and the centre too.", "The U lowers the filled states of the shell that it acts on and raises the empty ones, so these figures depend on its size.", "The shares of the highest filled and the lowest empty state are means over any states that are degenerate with them. Those within 0.3 eV can differ, since a flatter band nearby can outweigh that state.", "The rest of the states lies in shells that aren't named, such as most elements' outer s, or in no orbital, as between the atoms. Most metals' empty p shells aren't projected on, so their neighbours' counts and shares take in part of that weight.", "These states are calculated without spin–orbit coupling, which would split Sb 5p.", "The remaining notes are on the crystal's structure and ground state.", "r²SCAN+U can choose the wrong magnetic order, or give one to a crystal that really has none.", "A U can give moments to a compound with one d electron that really has none, as it does the metal SrVO₃, and VO₂, whose ions really pair."], "caution": "Some of these results are doubtful; see the notes after them.", "structure": {"cell": {"a": 8.604, "c": 21.22}, "sites": [["Cu", "3a", 0, 0, 0.0007], ["Cu", "3a", 0, 0, 0.4932], ["Ti", "3a", 0, 0, 0.1354], ["Ti", "3a", 0, 0, 0.3496], ["Ti", "3a", 0, 0, 0.6357], ["Sb", "3a", 0, 0, 0.8518], ["P", "9b", 0.0002, 0.7088, 0.2425], ["P", "9b", 0.0463, 0.3736, 0.4094], ["O", "9b", -0.0068, 0.8082, 0.3012], ["O", "9b", 0.0102, 0.805, 0.1823], ["O", "9b", -0.0109, 0.1773, 0.6858], ["O", "9b", 0.0199, 0.1841, 0.4102], ["O", "9b", 0.0332, 0.8445, 0.9126], ["O", "9b", 0.1533, 0.461, 0.4713], ["O", "9b", 0.1673, 0.4654, 0.7415], ["O", "9b", 0.1574, 0.6723, 0.2446]], "relaxed_in": "r²SCAN+U (U = 3 eV on Cu and 1.4 eV on Ti)", "starting_structure": "a calculated one from the Materials Project"}, "values": {"filled_shells": {"Cu 3d": {"electrons_per_atom": 9.9, "centre_eV": -1.44, "lower_mark_eV": -2.5, "upper_mark_eV": -0.9}, "Ti 3d": {"electrons_per_atom": 1.9, "centre_eV": -5.86, "lower_mark_eV": -9.5, "upper_mark_eV": -0.5}, "Sb 5s": {"electrons_per_atom": 0.7, "centre_eV": -13.15, "lower_mark_eV": -13.9, "upper_mark_eV": -7.4}, "Sb 5p": {"electrons_per_atom": 1.1, "centre_eV": -9.9, "lower_mark_eV": -11.8, "upper_mark_eV": -6.0}, "P 3p": {"electrons_per_atom": 1.0, "centre_eV": -7.96, "lower_mark_eV": -9.6, "upper_mark_eV": -5.1}, "O 2p": {"electrons_per_atom": 5.0, "centre_eV": -5.74, "lower_mark_eV": -9.3, "upper_mark_eV": -3.4}}, "shares_within_0.3_eV_of_the_valence_band_top_percent": {"Ti 3d": 81, "O 2p": 9, "Cu 3d": 5, "P 3p": 1, "the rest": 3}, "shares_within_0.3_eV_of_the_conduction_band_bottom_percent": {"Ti 3d": 81, "O 2p": 12, "P 3p": 2, "Sb 5s": 1, "the rest": 4}, "shares_of_the_highest_filled_state_percent": {"Ti 3d": 81, "O 2p": 9, "Cu 3d": 5, "P 3p": 1, "the rest": 3}, "shares_of_the_lowest_empty_state_percent": {"Ti 3d": 82, "O 2p": 12, "P 3p": 1, "the rest": 4}, "other_spins_edge_below_the_valence_band_top_eV": 0.9, "other_spins_edge_above_the_conduction_band_bottom_eV": 0.09, "top_and_bottom_have_opposite_spins": false}, "ground_state": {"method": "r²SCAN+U", "program": "our DFT code", "energy_above_hull_meV_per_atom": 43, "magnetic_order": "ferromagnetic", "kind_of_order_is_decided_in_this_method": false}, "notes_on_the_results": {"notes": ["What a shell has below the lowest energy that is counted, as in the 2s bands of N, O and F, is left out, so its count can be short. That limit may run through a band here, so the marks and centres of Sb 5p may depend on it.", "The remaining notes are on the crystal's structure and ground state.", "The magnetic order is undecided, since the lowest states are too close to rank with confidence. The spins lie 8.6 Å or more apart and hardly couple, so they would be paramagnetic at all but the lowest temperatures.", "The electrons with a U may settle in several states, and this is the lowest that a search found in this cell."]}, "run_times": {"this_property": ["Our DFT code, r²SCAN+U single point with density of states (36 atoms, 4×4×4 k-mesh, 8×8×8 k-mesh for the density of states, spin-polarised): 4.0 min on 16 vCPUs (AMD EPYC)."]}}